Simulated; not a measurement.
{"formula": "Mg2SbN3", "space_group": "Cmc2_1", "property": "self-trapping of a carrier as a small polaron", "of": {"carrier": "electron"}, "method": {"name": "r²SCAN supercell at one k-point, searched from several distortions in PBEsol, with the carrier's self-interaction avoided by taking its energy from an orbital of the distorted, neutral cell and its forces from a run with a twentieth of it, and corrected for the cell's size", "program": "VASP 6.6.1, with our DFT code for the permittivities, and pydefect 0.10.1 for the correction", "known_error": "In 34 cases in oxides and halides, of which only three were free holes, it agreed with measurement on whether a carrier traps itself."}, "notes": ["A starting distortion around a single atom was calculated for Sb, and for no other element.", "The values leave out spin–orbit coupling.", "The remaining notes are on the crystal's structure and ground state.", "The gap in r²SCAN is typically 20 to 30% too narrow, by our tests."], "structure": {"cell": {"a": 10.257, "b": 5.897, "c": 5.357}, "sites": [["Mg", "8b", 0.1703, 0.1622, 0], ["Sb", "4a", 0, 0.3244, 0.4942], ["N", "4a", 0, 0.347, 0.8752], ["N", "8b", 0.1606, 0.1745, 0.3893]], "relaxed_in": "r²SCAN", "starting_structure": "a calculated one from the Materials Project"}, "values": {"trapping_energy_eV": 0.0}, "ground_state": {"method": "r²SCAN", "program": "our DFT code", "energy_above_hull_meV_per_atom": 0, "magnetic_order": "none"}, "notes_on_the_results": {"notes": ["The supercell has 72 atoms, and its images lie 10.3 Å apart. In that cell, at one mean-value k-point, away from Γ, VASP relaxed two starting distortions with PBEsol, in which none bound the electron, and then the likeliest of them with r²SCAN. In r²SCAN, at that k-point, the undistorted cell's lowest empty orbital is 75% on N, 17% on Sb and 7% on Mg, counting only what lies within spheres about the atoms, which would miss much of it if it is s-like.", "No self-trapped electron was found. Held on and around one Sb (one with 4 N neighbours), it costs 0.89 eV more than a free electron at the conduction-band bottom, and is on the verge of spreading out. So the trapping energy is given as 0. A large polaron, wider than the cell, isn't ruled out.", "The remaining notes are on the crystal's structure and ground state.", "An estimate puts this formula's other structure higher. It rests on a stored DFT result in our DFT code's r²SCAN+rVV10, shifted by a fit to the scale of our DFT code's r²SCAN. Only the shift depends on a structure that a learned potential relaxed."]}, "run_times": {"this_property": ["Our DFT code, r²SCAN single point (12 atoms, 72 k-points): 8 s on 4 vCPUs (AMD EPYC).", "Our DFT code, r²SCAN DFPT Γ-point phonons, permittivity and Born charges with their ground state (12 atoms, 96 k-points, further k-points of its own for the field's response): 3.0 min on 4 vCPUs (Intel Xeon Platinum 8488C).", "pydefect, finite-size charge corrections: 5 s on 4 vCPUs (AMD EPYC)."]}}